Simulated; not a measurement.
{"formula": "YZn5", "space_group": "P6/mmm", "property": "Raman spectrum", "method": {"name": "harmonic modes at Γ, from force constants by perturbation theory in r²SCAN", "program": "The DFT code, with our own scripts for the modes and their symmetries", "known_error": "In our tests on 8 metals, half of 23 measured Raman lines were met within 2.1%, but three were 13 to 15% off."}, "notes": ["The lines' areas aren't calculated.", "The k-points can move a metal's low modes far: in our tests a denser mesh raised one by half in one metal, and made a large imaginary one real in another."], "caution": "Some of these results are doubtful; see the notes after them.", "values": {"lines_allowed_by_symmetry": 1, "strongest_line_cm-1": 145, "strongest_line_percent_of_area": null, "strongest_line_efficiency_1e-9_per_cm_per_sr": null, "total_efficiency_1e-9_per_cm_per_sr": null, "lines": [{"frequency_cm-1": 145, "symmetry": "E2g", "kinetic_energy_and_motion": "Zn 100%"}], "optical_modes_by_where_symmetry_allows_them": {"Raman": "E2g", "infrared": "2A2u + 3E1u", "neither Raman nor infrared": "B1g + B1u + B2u + E2u"}}, "structure": {"cell": {"a": 5.274, "c": 4.122}, "sites": [["Y", "1a", 0, 0, 0], ["Zn", "2c", "1/3", "2/3", 0], ["Zn", "3g", 0.5, 0, 0.5]], "relaxed_in": "r²SCAN", "starting_structure": "a calculated one from the Materials Project"}, "ground_state": {"method": "r²SCAN", "program": "dft", "energy_above_hull_meV_per_atom": 0, "magnetic_order": "none"}, "notes_on_the_results": {"notes": ["In r²SCAN the crystal has no gap, so any laser would be in resonance.", "A separate calculation of its harmonic spectrum, by frozen waves, found no imaginary mode at its own wavevectors."]}, "run_times": {"this_property": ["r²SCAN DFPT Γ-point phonons with their ground state (6 atoms, 1,200 k-points): 3.8 min on 16 vCPUs (AMD EPYC)."]}}